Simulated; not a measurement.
{"series": "P in place of Co at the interfaces of CoSi (B20)", "what_changes": "the other material or the faces that meet", "about": "These values are gathered from the members' own records, and the series may have further members that aren't given here. A pair of members is compared in the methods that have both. The methods disagree on it if two put it in opposite orders, each by more than any stated margin, and it's otherwise too close to tell if one is within that margin. Signs are counted likewise. A percentage is null where the mean size is within the margin. Agreement between methods doesn't show that they're right.", "quantities": [{"quantity": "segregation energy, in eV: the guest's lowest form at the interface less its lowest in the bulk, so negative where it's bound", "methods_and_checks": ["r²SCAN relaxations, from a learned potential's search, with the other methods as single points on those structures, scaled to their own lattices. They're at 0 K, with one guest in a small periodic cell. A guest is kept to its named sort of site, in the bulk too, though it may prefer another. In our tests on 6 cases at interfaces, twice the area moved the lowest segregation energy by 0.04 eV on average (8% of the mean size, and at most 0.11 eV), and the change in the work of separation by 0.07 eV on average (8% of the mean size, and at most 0.18 eV). Harder searches on other potentials found a form over 0.05 eV lower, in the bulk or at the interface, in none of 20 random cases, and on the faces in 4 of 20. None of those tests had a compound wire or SiO2. The perfect crystal's energy, from which a segregation energy counts, is corrected to a cell of 432 sites, by r²SCAN's change there, in every method. Too few measurements could be compared to pass or fail our segregation energies at interfaces. Against the only one, a loosely measured enthalpy at Al's interface with Al₂O₃, r²SCAN bound the guest too weakly, by 57% of the measured size."], "members": [{"member": "coincidence interface of B20 CoSi(001) with N-terminated TiN(111)", "note": "r²SCAN gives CoSi moments here that are probably that functional's error, and which have moved its values at such interfaces by up to about 30%. So the other methods are the better guide. In r²SCAN, at the interface, the final single point has forces of up to 0.36 eV/Å, so the form may lie somewhat lower. In r²SCAN and RPBE, at the interface, the cell without the guest is magnetic, which may be an artefact.", "r²SCAN": -3.59, "PBEsol": -3.26, "RPBE": -3.19}, {"member": "coincidence interface of B20 CoSi(001) with Ti-terminated TiN(111)", "note": "r²SCAN gives CoSi moments here that are probably that functional's error, and which have moved its values at such interfaces by up to about 30%. So the other methods are the better guide. In r²SCAN, at the interface, the cell without the guest is magnetic, which may be an artefact.", "r²SCAN": -3.12, "PBEsol": -3.04, "RPBE": -2.77}, {"member": "coincidence interface of B20 CoSi(001) with Ta-terminated WC-type TaN(0001)", "note": "r²SCAN gives CoSi moments here that are probably that functional's error, and which have moved its values at such interfaces by up to about 30%. So the other methods are the better guide. A form at the interface that relaxed about 0.1 eV lower isn't counted, since in it the guest or a host's atom moved to the other element's site. In r²SCAN, at the interface, the cell without the guest is magnetic, which may be an artefact.", "r²SCAN": -2.91, "PBEsol": -2.84, "RPBE": -2.54}, {"member": "coincidence interface of B20 CoSi(001) with O-terminated α-quartz SiO2(0001)", "note": "r²SCAN gives CoSi moments here that are probably that functional's error, and which have moved its values at such interfaces by up to about 30%. So the other methods are the better guide. In r²SCAN, PBEsol and RPBE, at the interface, the cell without the guest is magnetic, which may be an artefact. The clean interface already has Si on a site of the crystal's Co (0.2 Å from the plane) and Co on a site of the crystal's Si (1.7 Å from the plane). Sites here are named by their atoms in the clean cell. So a guest or vacancy in such an atom's place is really on the other sublattice, and its binding includes that antisite's removal, while the other element in its place restores the crystal's order.", "r²SCAN": -4.66, "PBEsol": -4.64, "RPBE": -4.27}], "agreement": {"margin": 0.05, "all methods": {"on_each_member's_sign": {"agree": 4, "disagree": 0}, "on_each_pair's_order": {"agree": 6, "disagree": 0}}, "PBEsol against r²SCAN": {"on_each_member's_sign": {"agree": 4, "disagree": 0}, "on_each_pair's_order": {"agree": 6, "disagree": 0}, "mean_difference": 0.125, "mean_absolute_difference_as_percent_of_the_mean_size": 3.5, "mean_absolute_difference_in_changes_between_members_as_percent_of_their_mean_size": 16.4}, "RPBE against r²SCAN": {"on_each_member's_sign": {"agree": 4, "disagree": 0}, "on_each_pair's_order": {"agree": 6, "disagree": 0}, "mean_difference": 0.378, "mean_absolute_difference_as_percent_of_the_mean_size": 10.6, "mean_absolute_difference_in_changes_between_members_as_percent_of_their_mean_size": 3.0}}}]}